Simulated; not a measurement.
{"formula": "Ti5PtSb2", "space_group": "I4/mcm", "property": "orbital make-up of the electronic states", "method": {"name": "r²SCAN, with Löwdin's projections of the states", "program": "our DFT code", "known_error": "In our tests on 61 crystals, our DFT code and VASP agreed within 0.05 eV on a centre and 1 point on a share nine times in ten, but another choice of orbitals often changes a share by 10 to 60% of itself, and typically moves a centre by 0.1 eV, or by 0.3 for an early metal's d and 0.7 for a metal's p."}, "notes": ["Our DFT code projects the states on free atoms' orbitals, made orthogonal by Löwdin's method, and our own script averages over energy, so counts and shares are approximate.", "A shell's centre is the mean energy of the middle 80% of its filled states, over all its element's atoms, and its marks are the means around their 10% and 90% points. Its count includes its share of the bonds, so a formally empty shell has one too.", "Energies are from the Fermi level, and states are counted down to −12 eV, or −17 for Ti 3d, Sb 5s and Sb 5p. A shell may have gaps between its marks, so its centre is a mean and needn't be a level. Weight in a distant band can pull a mark far out, and the centre too.", "Densities of states are of both spins, and are converged to about 5%, except beside narrow peaks and in dips. Those at the Fermi level are averaged over about 0.1 eV, so beside a steep edge they take in its tail.", "The rest of the states lies in shells that aren't named, such as most elements' outer s, or in no orbital, as between the atoms. Most metals' empty p shells aren't projected on, so their neighbours' counts and shares take in part of that weight.", "These states are calculated without spin–orbit coupling, which would split Pt 5d and Sb 5p."], "caution": "The crystal's structure or ground state is in some doubt; see the notes after the results.", "structure": {"cell": {"a": 10.44, "c": 5.261}, "sites": [["Ti", "4b", 0, 0.5, 0.25], ["Ti", "16k", 0.075, 0.2161, 0], ["Pt", "4a", 0, 0, 0.25], ["Sb", "8h", 0.1625, 0.6625, 0]], "relaxed_in": "r²SCAN", "starting_structure": "a calculated one, made by putting other elements into a structure from the Materials Project or the Crystallography Open Database and relaxing it with the learned potential PET-OMat"}, "values": {"filled_shells": {"Ti 3d": {"electrons_per_atom": 3.0, "centre_eV": -1.56, "lower_mark_eV": -4.7, "upper_mark_eV": -0.2}, "Pt 5d": {"electrons_per_atom": 8.8, "centre_eV": -4.2, "lower_mark_eV": -5.6, "upper_mark_eV": -2.3}, "Sb 5s": {"electrons_per_atom": 1.5, "centre_eV": -10.49, "lower_mark_eV": -11.3, "upper_mark_eV": -8.0}, "Sb 5p": {"electrons_per_atom": 3.8, "centre_eV": -3.84, "lower_mark_eV": -5.6, "upper_mark_eV": -2.2}}, "states_at_the_fermi_level_per_eV_per_atom": 0.77, "mean_states_per_eV_per_atom_in_ranges_from_the_fermi_level": {"−1.5 to 0 eV": 0.98, "−0.3 to 0 eV": 0.91, "0 to 0.3 eV": 0.86, "0 to 1.5 eV": 1.02}, "shares_at_the_fermi_level_percent": {"Ti 3d": 86, "Pt 5d": 3, "Sb 5p": 2, "the rest": 8}, "states_at_the_fermi_level_per_eV_per_atom_of_its_element": {"Ti 3d": 1.06, "Pt 5d": 0.19, "Sb 5s": 0.008, "Sb 5p": 0.064}}, "ground_state": {"method": "r²SCAN", "program": "our DFT code", "energy_above_hull_meV_per_atom": 9, "magnetic_order": "ferromagnetic", "kind_of_order_is_decided_in_this_method": false}, "notes_on_the_results": {"notes": ["Within 1.5 eV of the Fermi level the density of states, per eV and atom and averaged over about 0.1 eV, is highest (1.46) at −0.60 eV. Within 1.5 eV of the Fermi level it is lowest (0.47) at the lower end of that range.", "The remaining notes are on the crystal's structure and ground state.", "The magnetic order is undecided, since the lowest states are too close to rank with confidence. DFT often gives a metal weak moments that the real one lacks, so this one's may not be real."]}, "run_times": {"this_property": ["Our DFT code, r²SCAN single point with density of states (16 atoms, 8×8×8 k-mesh, 14×14×14 k-mesh for the density of states, spin-polarised): 2.1 min on 16 vCPUs (AMD EPYC)."]}}